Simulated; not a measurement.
{"formula": "BaS", "space_group": "Fm-3m", "property": "refractive index and optical absorption", "method": {"name": "r²SCAN+rVV10 by independent particles, moved to HSE06's gap, without excitons, local fields, phonons or spin–orbit coupling", "program": "dft", "known_error": "In our tests on 54 crystals with direct gaps over 1.2 eV, it missed the refractive index measured below the gap by 3% on average, while Abbe numbers were about a quarter too high, and absorption near the edge was often only half the measured."}, "notes": ["The onsets share the error of HSE06's gap. In our tests on 150 semiconductors to which it gave 1 to 4 eV, HSE06 missed the measured gap by 0.3 eV on average, and was up to about 1 eV too narrow in ionic ones.", "The remaining notes are on the crystal's structure and ground state.", "The gap in r²SCAN+rVV10 is typically 20 to 30% too narrow, by our tests."], "caution": "Some of these results are doubtful; see the notes after them.", "structure": {"cell": {"a": 6.392}, "sites": [["Ba", "4a", 0, 0, 0], ["S", "4b", 0.5, 0.5, 0.5]], "relaxed_in": "r²SCAN+rVV10", "starting_structure": "a measured one from the Crystallography Open Database"}, "values": {"refractive_index_at_long_wavelengths": 2.1, "electronic_permittivity": 4.4, "refractive_index_at_589_nm": 2.19, "abbe_number": 14, "onset_of_direct_absorption_at_1_per_μm_eV": 3.25, "onset_above_band_gap_eV": 0.13, "onset_of_direct_absorption_at_10_per_μm_eV": 3.53, "direct_absorption_at_589_nm_per_μm": 0, "efficiency_of_an_ideal_solar_cell_0.5_μm_thick_by_direct_absorption_percent": 2.4}, "measured": ["The measured optical gap is 3.88 eV, at an unstated temperature, taken here to be of the form with space group Fm-3m (quoted by Bouhemadou et al., 2006).", "A measured optical gap includes the effect of vibrations, which usually narrow it, by as much as 1 eV in the widest gaps. The exciton's binding lowers it too, and only some calculations include that. It can lie above a calculated one where the gap is indirect or forbidden, or where it is read from a Tauc plot, which depends on the kind of transition that is assumed.", "Measured: electronic permittivity 4.64 (rock-salt).", "Measured: refractive index 2.075 (extrapolated to infinite wavelength).", "Measured: refractive index 2.155 (B1, rock salt, at 589 nm).", "Measured: refractive index 2.155 (at 589 nm, 298 K)."], "ground_state": {"method": "r²SCAN+rVV10", "program": "dft", "energy_above_hull_meV_per_atom": 0, "magnetic_order": "none"}, "notes_on_the_results": {"notes": ["Every transition is moved up by 0.64 eV, which makes the least direct gap 3.25 eV, as in HSE06. The band gap in HSE06 is 3.12 eV, and without phonons nothing is absorbed between the two.", "The transition across r²SCAN+rVV10's least direct gap, at X, is allowed: its Kane energy 2|p|²/m is 2.2 eV, as a mean over polarisations. That is summed over the 2 transitions within about 0.03 eV of the lowest.", "Up to 10 eV, the mean ε₂, smoothed, has peaks of 7.0 at 7.0 eV, 7.5 at 7.8 eV and 5.5 at 8.8 eV.", "Sunlight (AM1.5G) offers 1.3 mA/cm² above the band gap of 3.12 eV, of which a film 500 nm thick on a mirror, with no reflection at its front, absorbs 0.9. With only the radiative loss of a perfect absorber with that gap, a film's efficiency would be 2.4%.", "Spin–orbit coupling, which is left out, narrows the band gap by 0.05 eV, and may move the onsets by as much."]}, "run_times": {"this_property": ["HSE06 single point with band energies (2 atoms, 5×5×5 k-mesh, bands at 2 k-points): 4 s on 16 vCPUs (Intel Xeon).", "r²SCAN+rVV10 single point with independent-particle optics, 2 runs (2 atoms, 6×6×6 k-mesh): 11 s (1 k-point for the optics, 11 empty bands) and 31 s (18 empty bands) on 4 vCPUs (Intel Xeon).", "Together these used 3.9 vCPU-minutes."]}}